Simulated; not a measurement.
{"formula": "PtAg6Au12", "space_group": "R-3", "property": "plasma frequency and Fermi velocity", "method": {"name": "r²SCAN", "program": "The DFT code and BoltzTraP2 26.3.1", "known_error": "In our tests on 28 metals, its plasma frequencies missed the measured ones by 13% in the median and were mostly too high, most of all in the magnets Fe and FeSn, at 1.7 and 2.6 times the measured."}, "notes": ["BoltzTraP2 interpolated the bands from 8143 irreducible k-points. The sums over the Fermi surface are at 300 K, without spin–orbit coupling. The plasma frequency is Drude's, unscreened. All electrons are taken to have one mean free path λ, which isn't calculated. Correlations that make electrons heavier are left out."], "values": {"plasma_frequency_eV": 6.73, "rms_fermi_velocity_1e5_m_per_s": 10.5, "resistivity_times_mean_free_path_1e-16_ohm_m2": 11.8, "lowest_plasma_frequency_eV": 6.61, "highest_plasma_frequency_eV": 6.79, "resistivity_times_mean_free_path_along_best_axis_1e-16_ohm_m2": 11.6, "resistivity_times_mean_free_path_along_worst_axis_1e-16_ohm_m2": 12.3}, "structure": {"cell": {"a": 12.622, "c": 7.146}, "sites": [["Pt", "3a", 0, 0, 0], ["Ag", "18f", 0.0181, 0.1397, 0.6663], ["Au", "18f", 0.0347, 0.2808, 0.3334], ["Au", "18f", 0.073, 0.5606, 0.6686]], "relaxed_in": "r²SCAN", "starting_structure": "a calculated one from the Alexandria database"}, "ground_state": {"method": "r²SCAN", "program": "dft", "energy_above_hull_meV_per_atom": 22, "magnetic_order": "none"}, "notes_on_the_results": {"notes": ["The plasma frequency is 6.79 eV in the ab plane and 6.61 along c, with a root mean square of 6.73. On their own k-mesh, these sums have 0.27 states per eV and atom at the Fermi level.", "The resistivity times λ is 11.6 × 10⁻¹⁶ Ω m² in the ab plane and 12.3 along c, with a harmonic mean of 11.8."]}, "run_times": {"this_property": ["r²SCAN single point with band energies, 32 runs (19 atoms, 175 k-points): from 20 s (bands at 50 k-points) to 1.8 min (bands at 509 k-points) on 16 vCPUs, summing to 39 min.", "BoltzTraP2, band interpolation and Boltzmann transport, 5 runs (19 atoms): from 8 s (7 bands, 50 irreducible k-points) to 54 s (8 bands, 2,754 irreducible k-points) on 4 vCPUs (Intel Xeon), summing to 1.8 min.", "BoltzTraP2, band interpolation and Boltzmann transport (19 atoms, 8 bands, 8,143 irreducible k-points): 3.4 min on 32 vCPUs (Intel Xeon).", "Together these used 12 vCPU-hours."]}}